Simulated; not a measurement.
{"material": "amorphous Ge₃₄Te₃₉Se₂₇", "family": "selector and phase-change alloys", "design": {"base": "Ge", "second": "Te", "second_percent": 39, "third": "Se", "third_percent": 27, "fourth": null, "fourth_percent": 0}, "nominal_atomic_percent": {"Ge": 34.0, "Se": 27.0, "Te": 39.0}, "method": "One cell of this glass, which learned potentials quenched from the melt and DFT then relaxed. One cell's values scatter about the glass's. The melts were cooled under a load, which was chosen to bring six trial glasses near their measured densities. So fast a quench leaves more disorder than a real glass has, and the composition may really crystallise or unmix. VASP then calculated the cells in r²SCAN+rVV10 at one k-point, without spin. A cell counts as relaxed if no force is over 0.15 eV/Å. A learned potential proposes how the ions follow a strain or a field, and directions in which it slides are pinned. That can leave one cell's modulus a fifth too high. The moduli are Voigt's averages, an upper bound. Neighbours are counted within 0.4 Å of the sum of their covalent radii but not across four-membered rings, and their means are over the atoms. The mean bond length averages each kind of bond's median. The formation energy is from the elements' crystals and molecules, whose runs had their own cutoff and k-meshes, with no correction. The electrons' responses are plain r²SCAN's. The spectrum is of independent electrons on a finer mesh, with the empty bands raised by HSE06's shift. Tauc's line is fitted where α is 100,000 to 400,000 per cm. The index is at 1550 nm, from that spectrum alone. The index leaves out the defects' absorption, below the Tauc gap or under 0.25 eV in r²SCAN. A nearly gapless cell's index can be a fifth from the others'.", "check_against_measurements": {"summary": "Against measurements on chalcogenide films and glasses, this method's mean error, and its root-mean-square error in a change, were: density 3% low and 4% (32 cases, and 1 with no value); Young's modulus 14% low and 20% (32 cases); index 7% high and 11% (18 cases); dielectric constant κ 4% high and 24% (8 cases, and 2 with no value); Tauc gap 22% low and 29% (27 cases). Over amorphous materials of all sorts, they were 1% high and 2% for 50 bond lengths, and 1% high and 13% for 53 coordination numbers. Between like materials the Tauc gap did no better than predicting no change. There were too few cases to judge dielectric constant κ. No formation energy or thermal conductivity was compared.", "properties": {"density": {"bar": "met", "least_change_taken_as_resolved": "10%"}, "Young's modulus": {"bar": "missed, with an error in a change of 20%, against a bar of 13% and 44% for predicting no change", "least_change_taken_as_resolved": "22%"}, "refractive index": {"bar": "missed, with an error in a change of 11%, against a bar of 3.5% and 22% for predicting no change", "least_change_taken_as_resolved": "13%"}, "mean bond length": {"bar": "missed, with an error in a change of 2.7% among films, against a bar of 2% and 22% for predicting no change", "least_change_taken_as_resolved": "4%"}, "mean coordination number": {"bar": "missed, with an error in a change of 13% (15% among films), against a bar of 10% and 69% for predicting no change", "least_change_taken_as_resolved": "17%"}}, "failed": {"Tauc gap, between like materials": "an error in a change of 29%, against a bar of 9% and 24% for predicting no change"}}, "atoms_in_the_cell": {"Ge": 34, "Se": 27, "Te": 39}, "density_g_per_cm3": 4.928, "youngs_modulus_gpa": 19.443, "mean_coordination": 2.64, "mean_bond_length_angstrom": 2.544, "formation_energy_ev_per_atom": -0.04, "refractive_index": 3.549, "tauc_gap_ev": 0.736, "bulk_modulus_gpa": 15.051, "shear_modulus_gpa": 7.567, "hse06_gap_between_levels_at_gamma_ev": 0.805, "failures": ["It gave no response to a field. The electrons didn't reach self-consistency."], "structure_from_the_learned_potential": {"cubic_cell_side_angstrom": 14.768, "positions_angstrom": {"Ge": [[12.394, 11.991, 12.519], [9.198, 0.293, 14.195], [6.237, 2.711, 10.61], [14.026, 12.686, 6.012], [6.001, 5.837, 3.34], [12.053, 3.679, 5.276], [12.986, 11.664, 1.93], [8.797, 8.168, 11.884], [3.751, 10.024, 13.954], [5.789, 10.732, 2.452], [0.489, 8.592, 7.023], [7.696, 8.442, 8.425], [6.406, 7.896, 14.645], [0.53, 3.589, 14.268], [3.891, 6.789, 9.528], [13.991, 12.203, 9.622], [1.5, 12.167, 0.266], [5.627, 1.808, 3.448], [6.862, 14.155, 9.443], [2.179, 4.627, 11.026], [9.051, 11.647, 10.83], [1.366, 9.471, 9.231], [7.114, 2.514, 1.63], [8.284, 11.641, 7.15], [13.964, 0.485, 0.562], [13.561, 4.57, 8.556], [10.748, 2.087, 8.839], [13.757, 4.307, 1.302], [4.341, 6.281, 14.437], [2.6, 4.771, 2.54], [10.093, 3.385, 10.989], [13.976, 1.396, 7.051], [5.13, 13.761, 0.782], [7.153, 13.043, 4.193]], "Se": [[7.251, 12.519, 1.702], [5.292, 11.483, 4.623], [0.588, 5.322, 12.659], [8.473, 6.909, 13.84], [9.1, 11.653, 4.939], [1.708, 5.89, 9.075], [8.573, 13.907, 7.816], [9.661, 10.428, 8.772], [2.247, 2.32, 10.592], [12.77, 10.191, 10.105], [11.234, 4.28, 7.605], [4.74, 0.021, 8.569], [6.767, 8.391, 10.712], [9.555, 10.283, 12.688], [1.407, 11.805, 8.819], [1.16, 14.174, 1.435], [4.433, 5.399, 11.379], [14.237, 13.438, 11.598], [6.101, 10.132, 13.742], [7.892, 1.03, 10.785], [6.879, 4.812, 1.201], [12.517, 12.878, 7.869], [14.57, 10.535, 0.469], [2.7, 7.979, 13.607], [14.456, 1.598, 13.281], [4.277, 14.757, 2.861], [3.91, 6.763, 2.192]], "Te": [[0.158, 3.639, 6.286], [11.831, 5.379, 11.398], [6.511, 12.161, 11.02], [10.186, 2.661, 13.518], [11.131, 9.689, 1.883], [14.606, 8.86, 11.248], [13.023, 7.357, 7.392], [1.067, 14.513, 6.39], [12.316, 7.925, 0.061], [5.17, 2.517, 8.215], [0.259, 5.89, 2.888], [4.074, 3.702, 4.504], [6.018, 10.515, 7.689], [13.433, 2.086, 2.557], [11.992, 13.554, 0.185], [7.73, 3.525, 6.475], [5.531, 6.336, 7.529], [13.39, 1.783, 9.566], [7.808, 4.755, 10.572], [11.442, 5.42, 0.79], [11.997, 8.145, 4.782], [11.641, 0.979, 5.85], [0.28, 10.432, 5.154], [9.425, 1.402, 1.971], [6.444, 1.09, 14.321], [4.238, 1.9, 12.208], [7.203, 8.512, 2.351], [9.513, 7.098, 5.175], [2.775, 3.036, 0.66], [4.326, 8.34, 5.999], [1.942, 6.958, 5.595], [10.698, 13.583, 11.086], [2.604, 11.999, 12.701], [12.585, 13.571, 3.992], [3.209, 10.651, 1.738], [3.808, 9.321, 10.044], [7.228, 0.95, 5.314], [10.41, 7.257, 10.033], [9.34, 4.431, 4.29]]}}, "structure_relaxed_by_dft": {"cubic_cell_side_angstrom": 14.778, "positions_angstrom": {"Ge": [[12.371, 12.032, 12.637], [9.112, 0.133, 14.234], [6.17, 2.621, 10.648], [14.041, 12.779, 6.094], [6.069, 5.922, 3.38], [12.057, 3.78, 5.308], [13.128, 11.635, 1.964], [8.812, 8.151, 11.954], [3.759, 9.931, 13.921], [5.623, 10.769, 2.544], [0.51, 8.639, 7.008], [7.735, 8.266, 8.414], [6.455, 7.957, 14.719], [0.522, 3.654, 14.229], [3.913, 6.784, 9.457], [13.978, 12.201, 9.726], [1.497, 12.191, 0.165], [5.576, 1.881, 3.495], [6.882, 14.079, 9.371], [2.163, 4.578, 10.897], [9.092, 11.609, 10.802], [1.352, 9.481, 9.235], [7.083, 2.457, 1.642], [8.428, 11.535, 7.136], [13.964, 0.508, 0.547], [13.53, 4.749, 8.606], [10.778, 2.102, 8.786], [13.837, 4.362, 1.314], [4.502, 6.268, 14.462], [2.655, 4.836, 2.528], [10.017, 3.245, 10.975], [13.996, 1.523, 7.12], [4.925, 13.83, 0.9], [7.126, 13.03, 4.301]], "Se": [[7.07, 12.549, 1.774], [5.071, 11.608, 4.668], [0.551, 5.281, 12.5], [8.505, 6.908, 13.929], [9.062, 11.501, 4.863], [1.75, 5.899, 8.943], [8.619, 13.838, 7.753], [9.781, 10.348, 8.79], [2.193, 2.26, 10.48], [12.798, 10.165, 10.211], [11.202, 4.387, 7.643], [4.762, 14.717, 8.502], [6.794, 8.288, 10.73], [9.53, 10.298, 12.722], [1.382, 11.843, 8.882], [1.15, 14.162, 1.4], [4.426, 5.328, 11.275], [14.235, 13.463, 11.698], [6.11, 10.154, 13.774], [7.831, 0.912, 10.809], [6.954, 4.784, 1.271], [12.531, 12.906, 7.946], [14.562, 10.587, 0.239], [2.77, 7.863, 13.558], [14.491, 1.61, 13.287], [4.142, 0.126, 2.962], [3.988, 6.835, 2.168]], "Te": [[0.142, 3.773, 6.346], [11.756, 5.229, 11.471], [6.532, 12.082, 10.944], [10.076, 2.515, 13.51], [11.358, 9.577, 1.776], [14.703, 8.895, 11.32], [12.997, 7.455, 7.388], [1.072, 14.611, 6.501], [12.344, 7.838, 14.569], [5.163, 2.457, 8.237], [0.327, 5.961, 2.9], [4.127, 3.867, 4.541], [6.162, 10.406, 7.661], [13.54, 2.105, 2.566], [11.969, 13.624, 0.246], [7.636, 3.554, 6.576], [5.526, 6.464, 7.407], [13.354, 1.897, 9.626], [7.788, 4.657, 10.623], [11.512, 5.448, 0.833], [12.026, 8.069, 4.657], [11.582, 1.029, 5.921], [0.291, 10.536, 5.185], [9.383, 1.278, 1.991], [6.319, 1.025, 14.358], [4.094, 1.818, 12.187], [7.185, 8.636, 2.457], [9.536, 7.035, 5.009], [2.844, 3.201, 0.546], [4.498, 8.621, 5.892], [2.025, 7.089, 5.57], [10.7, 13.579, 11.09], [2.726, 11.983, 12.674], [12.61, 13.747, 4.111], [3.1, 10.527, 1.683], [3.794, 9.307, 10.009], [7.223, 1.047, 5.349], [10.503, 7.257, 10.173], [9.363, 4.299, 4.329]]}}, "run_times": ["melt and quench on a learned NEP in LAMMPS, and an anneal on PET-MAD-S 1.6, 6 runs (100 atoms): 1,105 to 1,145 s each on 4 vCPUs (AMD EPYC).", "r²SCAN+rVV10 relaxation in VASP, 6 runs (100 atoms): 768 to 1,789 s each on 16 vCPUs (AMD EPYC).", "r²SCAN response to a field in VASP, 3 runs (100 atoms): 3,252 to 7,181 s each on 16 vCPUs (AMD EPYC).", "r²SCAN+rVV10 force constants in VASP, 3 runs (100 atoms): 691 to 853 s each on 16 vCPUs (AMD EPYC).", "r²SCAN+rVV10 elastic constants in VASP, 6 runs (100 atoms): 1,139 to 1,804 s each on 16 vCPUs (AMD EPYC).", "HSE06 levels in VASP, 4 runs (100 atoms): 159 to 401 s each on 16 vCPUs (AMD EPYC).", "r²SCAN optical spectrum in VASP, 4 runs (100 atoms): 751 to 895 s each on 16 vCPUs (AMD EPYC).", "r²SCAN response to a field in VASP, with no result: 8,760 s on 16 vCPUs (AMD EPYC)."]}